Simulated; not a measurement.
{"series": "A free film of tetragonal (P4₂/nmc) HfO2 with (110) faces, at its crystal's own lattice, with 2 × (H2O taken up) on each face of the cell", "what_changes": "the thickness", "about": "These values are gathered from the members' own records, and the series may have further members that aren't given here. A pair of members is compared in the methods that have both. The methods disagree on it if two put it in opposite orders, each by more than any stated margin, and it's otherwise too close to tell if one is within that margin. Signs are counted likewise. A percentage is null where the mean size is within the margin. Agreement between methods doesn't show that they're right.", "quantities": [{"quantity": "the mean surface energy of its two faces, against free H2O at 0 K, in J/m²", "methods_and_checks": ["Single points, in VASP unless another code is named, on r²SCAN+rVV10 structures that the learned potential PET-MAD searched, at 0 K with static nuclei. One-shot HSE06 is HSE06's energy and levels on r²SCAN+rVV10's orbitals, without self-consistency. r²SCAN+rVV10's adsorption energies of water, with no vibrations, against 10 heats measured on oxides' powders: 39% off on average (our mark is 25%), and 10 are too large in size; the changes between them are 59% off (mark 50%), and 26 of 33 go the right way. This missed our marks. r²SCAN+rVV10's adsorption energies of water and ammonia, with no vibrations, against 6 from thermal desorption off single faces of TiO2 and MgO: 24% off on average (our mark is 25%), and 5 are too large in size; the changes between them are 40% off (mark 50%), and 6 of 6 go the right way. This met our marks. r²SCAN+rVV10's surface energies with water, against 7 measured on powders: 62% off on average (our mark is 25%), and 0 are too large in size; the changes between them are 92% off (mark 50%), and 13 of 17 go the right way. This missed our marks. A search with twice the effort, from another seed, found a lower form, by over 0.02 J/m², in 3 of 34 films with an ending or moved ions that keep their phase. The largest gain was 0.09 J/m², or 8% of their mean surface energy. The records give the forms so found, but a film with no such start may have missed as much."], "members": [{"member": "2 layers", "r²SCAN+rVV10": -0.241, "r²SCAN": -0.269, "PBEsol": -0.308, "LDA": -0.652, "one-shot HSE06": -0.128, "HSE06": -0.131}, {"member": "4 layers", "r²SCAN+rVV10": -0.249, "r²SCAN": -0.284, "PBEsol": -0.328, "LDA": -0.675, "one-shot HSE06": -0.137, "HSE06": -0.14}, {"member": "6 layers", "note": "A film that we count as having left this phase is 0.10 J/m² lower in r²SCAN+rVV10. Any faces with which it leaves its phase are passed over, so its faces needn't be those that it has at other thicknesses.", "r²SCAN+rVV10": -0.247, "r²SCAN": -0.283, "PBEsol": -0.329, "LDA": -0.677, "one-shot HSE06": -0.136, "HSE06": -0.139}, {"member": "8 layers", "note": "A film that we count as having left this phase is 0.22 J/m² lower in r²SCAN+rVV10. Any faces with which it leaves its phase are passed over, so its faces needn't be those that it has at other thicknesses. The bare film that its change counts from is only metastable, 0.70 J/m² over one that has left the phase, in r²SCAN+rVV10.", "r²SCAN+rVV10": -0.249, "r²SCAN": -0.286, "PBEsol": -0.331, "LDA": -0.677, "one-shot HSE06": -0.137, "HSE06": -0.141}], "agreement": {"margin": 0.02, "all methods": {"on_each_member's_sign": {"agree": 4, "disagree": 0}, "on_each_pair's_order": {"agree": 0, "disagree": 0, "too_close_to_tell": 6}}, "r²SCAN against r²SCAN+rVV10": {"on_each_member's_sign": {"agree": 4, "disagree": 0}, "on_each_pair's_order": {"agree": 0, "disagree": 0, "too_close_to_tell": 6}, "mean_difference": -0.034, "mean_absolute_difference_as_percent_of_the_mean_size": 13.8, "mean_absolute_difference_in_changes_between_members_as_percent_of_their_mean_size": null}, "PBEsol against r²SCAN+rVV10": {"on_each_member's_sign": {"agree": 4, "disagree": 0}, "on_each_pair's_order": {"agree": 0, "disagree": 0, "too_close_to_tell": 6}, "mean_difference": -0.0775, "mean_absolute_difference_as_percent_of_the_mean_size": 31.4, "mean_absolute_difference_in_changes_between_members_as_percent_of_their_mean_size": null}, "LDA against r²SCAN+rVV10": {"on_each_member's_sign": {"agree": 4, "disagree": 0}, "on_each_pair's_order": {"agree": 0, "disagree": 0, "too_close_to_tell": 6}, "mean_difference": -0.424, "mean_absolute_difference_as_percent_of_the_mean_size": 171.9, "mean_absolute_difference_in_changes_between_members_as_percent_of_their_mean_size": null}, "one-shot HSE06 against r²SCAN+rVV10": {"on_each_member's_sign": {"agree": 4, "disagree": 0}, "on_each_pair's_order": {"agree": 0, "disagree": 0, "too_close_to_tell": 6}, "mean_difference": 0.112, "mean_absolute_difference_as_percent_of_the_mean_size": 45.4, "mean_absolute_difference_in_changes_between_members_as_percent_of_their_mean_size": null}, "HSE06 against r²SCAN+rVV10": {"on_each_member's_sign": {"agree": 4, "disagree": 0}, "on_each_pair's_order": {"agree": 0, "disagree": 0, "too_close_to_tell": 6}, "mean_difference": 0.109, "mean_absolute_difference_as_percent_of_the_mean_size": 44.1, "mean_absolute_difference_in_changes_between_members_as_percent_of_their_mean_size": null}}}, {"quantity": "the film's energy over the compound's usual crystal, against free H2O at 0 K, in meV per cation", "methods_and_checks": ["Single points, in VASP unless another code is named, on r²SCAN+rVV10 structures that the learned potential PET-MAD searched, at 0 K with static nuclei. One-shot HSE06 is HSE06's energy and levels on r²SCAN+rVV10's orbitals, without self-consistency. r²SCAN+rVV10's adsorption energies of water, with no vibrations, against 10 heats measured on oxides' powders: 39% off on average (our mark is 25%), and 10 are too large in size; the changes between them are 59% off (mark 50%), and 26 of 33 go the right way. This missed our marks. r²SCAN+rVV10's adsorption energies of water and ammonia, with no vibrations, against 6 from thermal desorption off single faces of TiO2 and MgO: 24% off on average (our mark is 25%), and 5 are too large in size; the changes between them are 40% off (mark 50%), and 6 of 6 go the right way. This met our marks. r²SCAN+rVV10's surface energies with water, against 7 measured on powders: 62% off on average (our mark is 25%), and 0 are too large in size; the changes between them are 92% off (mark 50%), and 13 of 17 go the right way. This missed our marks. A search with twice the effort, from another seed, found a lower form, by over 0.02 J/m², in 3 of 34 films with an ending or moved ions that keep their phase. The largest gain was 0.09 J/m², or 8% of their mean surface energy. The records give the forms so found, but a film with no such start may have missed as much."], "members": [{"member": "2 layers", "r²SCAN+rVV10": -68.1, "r²SCAN": -71.0, "PBEsol": -115.4, "LDA": -414.6, "one-shot HSE06": 51.8, "HSE06": 48.3}, {"member": "4 layers", "r²SCAN+rVV10": 26.9, "r²SCAN": 32.4, "PBEsol": 1.6, "LDA": -159.2, "one-shot HSE06": 99.9, "HSE06": 97.7}, {"member": "6 layers", "note": "A film that we count as having left this phase is 0.10 J/m² lower in r²SCAN+rVV10. Any faces with which it leaves its phase are passed over, so its faces needn't be those that it has at other thicknesses.", "r²SCAN+rVV10": 61.0, "r²SCAN": 70.9, "PBEsol": 45.9, "LDA": -68.5, "one-shot HSE06": 118.8, "HSE06": 117.1}, {"member": "8 layers", "note": "A film that we count as having left this phase is 0.22 J/m² lower in r²SCAN+rVV10. Any faces with which it leaves its phase are passed over, so its faces needn't be those that it has at other thicknesses. The bare film that its change counts from is only metastable, 0.70 J/m² over one that has left the phase, in r²SCAN+rVV10.", "r²SCAN+rVV10": 77.3, "r²SCAN": 89.5, "PBEsol": 67.8, "LDA": -22.8, "one-shot HSE06": 127.6, "HSE06": 126.1}], "agreement": {"margin": 3.0, "all methods": {"on_each_member's_sign": {"agree": 0, "disagree": 4}, "on_each_pair's_order": {"agree": 6, "disagree": 0}}, "r²SCAN against r²SCAN+rVV10": {"on_each_member's_sign": {"agree": 4, "disagree": 0}, "on_each_pair's_order": {"agree": 6, "disagree": 0}, "mean_difference": 6.18, "mean_absolute_difference_as_percent_of_the_mean_size": 13.1, "mean_absolute_difference_in_changes_between_members_as_percent_of_their_mean_size": 10.6}, "PBEsol against r²SCAN+rVV10": {"on_each_member's_sign": {"agree": 3, "disagree": 0, "too_close_to_tell": 1}, "on_each_pair's_order": {"agree": 6, "disagree": 0}, "mean_difference": -24.3, "mean_absolute_difference_as_percent_of_the_mean_size": 41.7, "mean_absolute_difference_in_changes_between_members_as_percent_of_their_mean_size": 26.3}, "LDA against r²SCAN+rVV10": {"on_each_member's_sign": {"agree": 1, "disagree": 3}, "on_each_pair's_order": {"agree": 6, "disagree": 0}, "mean_difference": -191.0, "mean_absolute_difference_as_percent_of_the_mean_size": 326.7, "mean_absolute_difference_in_changes_between_members_as_percent_of_their_mean_size": 169.2}, "one-shot HSE06 against r²SCAN+rVV10": {"on_each_member's_sign": {"agree": 3, "disagree": 1}, "on_each_pair's_order": {"agree": 6, "disagree": 0}, "mean_difference": 75.2, "mean_absolute_difference_as_percent_of_the_mean_size": 129.0, "mean_absolute_difference_in_changes_between_members_as_percent_of_their_mean_size": 47.6}, "HSE06 against r²SCAN+rVV10": {"on_each_member's_sign": {"agree": 3, "disagree": 1}, "on_each_pair's_order": {"agree": 6, "disagree": 0}, "mean_difference": 73.0, "mean_absolute_difference_as_percent_of_the_mean_size": 125.2, "mean_absolute_difference_in_changes_between_members_as_percent_of_their_mean_size": 46.2}}}, {"quantity": "the film's gap, in eV", "methods_and_checks": ["Single points, in VASP unless another code is named, on r²SCAN+rVV10 structures that the learned potential PET-MAD searched, at 0 K with static nuclei. One-shot HSE06 is HSE06's energy and levels on r²SCAN+rVV10's orbitals, without self-consistency. The crystals' ionisation energies in HSE06, one-shot or self-consistent, against 9 from photoemission on oxides and GaN: 7% off on average (our mark is 10%), and 3 are too large in size; the changes between them are 71% off (mark 50%), and 24 of 27 go the right way. This missed our marks. A search with twice the effort, from another seed, found a lower form, by over 0.02 J/m², in 3 of 34 films with an ending or moved ions that keep their phase. The largest gain was 0.09 J/m², or 8% of their mean surface energy. The records give the forms so found, but a film with no such start may have missed as much. With hydrogen on the faces, the levels depend on which of several nearly tied arrangements is lowest. In 33 of our first 94 watered films with several forms, those within 0.1 eV of each other differed by over 0.5 eV in the vacuum's step, and by up to 1.9 eV, or 30% of an ionisation energy. One-shot gaps are wider than self-consistent ones by 10% in TiO2, 32% in CeO2, and within 5% of them in our other compounds that had both."], "members": [{"member": "2 layers", "r²SCAN+rVV10": 4.84, "one-shot HSE06": 5.59, "HSE06": 5.53}, {"member": "4 layers", "r²SCAN+rVV10": 5.17, "one-shot HSE06": 6.0, "HSE06": 5.88}, {"member": "6 layers", "note": "A film that we count as having left this phase is 0.10 J/m² lower in r²SCAN+rVV10. Any faces with which it leaves its phase are passed over, so its faces needn't be those that it has at other thicknesses.", "r²SCAN+rVV10": 5.18, "one-shot HSE06": 6.03, "HSE06": 5.92}, {"member": "8 layers", "note": "A film that we count as having left this phase is 0.22 J/m² lower in r²SCAN+rVV10. Any faces with which it leaves its phase are passed over, so its faces needn't be those that it has at other thicknesses. The bare film that its change counts from is only metastable, 0.70 J/m² over one that has left the phase, in r²SCAN+rVV10.", "r²SCAN+rVV10": 5.18, "one-shot HSE06": 6.06, "HSE06": 5.93}], "agreement": {"margin": 0.05, "all methods": {"on_each_member's_sign": {"agree": 4, "disagree": 0}, "on_each_pair's_order": {"agree": 3, "disagree": 0, "too_close_to_tell": 3}}, "one-shot HSE06 against r²SCAN+rVV10": {"on_each_member's_sign": {"agree": 4, "disagree": 0}, "on_each_pair's_order": {"agree": 3, "disagree": 0, "too_close_to_tell": 3}, "mean_difference": 0.828, "mean_absolute_difference_as_percent_of_the_mean_size": 16.2, "mean_absolute_difference_in_changes_between_members_as_percent_of_their_mean_size": 39.8}, "HSE06 against r²SCAN+rVV10": {"on_each_member's_sign": {"agree": 4, "disagree": 0}, "on_each_pair's_order": {"agree": 3, "disagree": 0, "too_close_to_tell": 3}, "mean_difference": 0.723, "mean_absolute_difference_as_percent_of_the_mean_size": 14.2, "mean_absolute_difference_in_changes_between_members_as_percent_of_their_mean_size": 20.4}}}, {"quantity": "the crystal's ionisation energy through the film's faces, as their mean, in eV", "methods_and_checks": ["Single points, in VASP unless another code is named, on r²SCAN+rVV10 structures that the learned potential PET-MAD searched, at 0 K with static nuclei. One-shot HSE06 is HSE06's energy and levels on r²SCAN+rVV10's orbitals, without self-consistency. The crystals' ionisation energies in HSE06, one-shot or self-consistent, against 9 from photoemission on oxides and GaN: 7% off on average (our mark is 10%), and 3 are too large in size; the changes between them are 71% off (mark 50%), and 24 of 27 go the right way. This missed our marks. A search with twice the effort, from another seed, found a lower form, by over 0.02 J/m², in 3 of 34 films with an ending or moved ions that keep their phase. The largest gain was 0.09 J/m², or 8% of their mean surface energy. The records give the forms so found, but a film with no such start may have missed as much. With hydrogen on the faces, the levels depend on which of several nearly tied arrangements is lowest. In 33 of our first 94 watered films with several forms, those within 0.1 eV of each other differed by over 0.5 eV in the vacuum's step, and by up to 1.9 eV, or 30% of an ionisation energy. One-shot gaps are wider than self-consistent ones by 10% in TiO2, 32% in CeO2, and within 5% of them in our other compounds that had both."], "members": [{"member": "2 layers", "r²SCAN+rVV10": 5.79, "one-shot HSE06": 6.5, "HSE06": 6.49}, {"member": "4 layers", "r²SCAN+rVV10": 5.83, "one-shot HSE06": 6.54, "HSE06": 6.53}, {"member": "6 layers", "note": "A film that we count as having left this phase is 0.10 J/m² lower in r²SCAN+rVV10. Any faces with which it leaves its phase are passed over, so its faces needn't be those that it has at other thicknesses.", "r²SCAN+rVV10": 5.95, "one-shot HSE06": 6.66, "HSE06": 6.65}, {"member": "8 layers", "note": "A film that we count as having left this phase is 0.22 J/m² lower in r²SCAN+rVV10. Any faces with which it leaves its phase are passed over, so its faces needn't be those that it has at other thicknesses. The bare film that its change counts from is only metastable, 0.70 J/m² over one that has left the phase, in r²SCAN+rVV10.", "r²SCAN+rVV10": 5.95, "one-shot HSE06": 6.66, "HSE06": 6.65}], "agreement": {"margin": 0.05, "all methods": {"on_each_member's_sign": {"agree": 4, "disagree": 0}, "on_each_pair's_order": {"agree": 4, "disagree": 0, "too_close_to_tell": 2}}, "one-shot HSE06 against r²SCAN+rVV10": {"on_each_member's_sign": {"agree": 4, "disagree": 0}, "on_each_pair's_order": {"agree": 4, "disagree": 0, "too_close_to_tell": 2}, "mean_difference": 0.71, "mean_absolute_difference_as_percent_of_the_mean_size": 12.1, "mean_absolute_difference_in_changes_between_members_as_percent_of_their_mean_size": 0.0}, "HSE06 against r²SCAN+rVV10": {"on_each_member's_sign": {"agree": 4, "disagree": 0}, "on_each_pair's_order": {"agree": 4, "disagree": 0, "too_close_to_tell": 2}, "mean_difference": 0.7, "mean_absolute_difference_as_percent_of_the_mean_size": 11.9, "mean_absolute_difference_in_changes_between_members_as_percent_of_their_mean_size": 0.0}}}, {"quantity": "the energy of the change from the bare film, against free H2O at 0 K, in eV for each (H2O taken up)", "methods_and_checks": ["Single points, in VASP unless another code is named, on r²SCAN+rVV10 structures that the learned potential PET-MAD searched, at 0 K with static nuclei. One-shot HSE06 is HSE06's energy and levels on r²SCAN+rVV10's orbitals, without self-consistency. r²SCAN+rVV10's adsorption energies of water, with no vibrations, against 10 heats measured on oxides' powders: 39% off on average (our mark is 25%), and 10 are too large in size; the changes between them are 59% off (mark 50%), and 26 of 33 go the right way. This missed our marks. r²SCAN+rVV10's adsorption energies of water and ammonia, with no vibrations, against 6 from thermal desorption off single faces of TiO2 and MgO: 24% off on average (our mark is 25%), and 5 are too large in size; the changes between them are 40% off (mark 50%), and 6 of 6 go the right way. This met our marks. r²SCAN+rVV10's surface energies with water, against 7 measured on powders: 62% off on average (our mark is 25%), and 0 are too large in size; the changes between them are 92% off (mark 50%), and 13 of 17 go the right way. This missed our marks. A search with twice the effort, from another seed, found a lower form, by over 0.02 J/m², in 3 of 34 films with an ending or moved ions that keep their phase. The largest gain was 0.09 J/m², or 8% of their mean surface energy. The records give the forms so found, but a film with no such start may have missed as much."], "members": [{"member": "2 layers", "r²SCAN+rVV10": -2.782, "r²SCAN": -2.603, "PBEsol": -2.494, "LDA": -3.0, "one-shot HSE06": -2.386, "HSE06": -2.381}, {"member": "4 layers", "r²SCAN+rVV10": -2.246, "r²SCAN": -2.047, "PBEsol": -2.009, "LDA": -2.551, "one-shot HSE06": -1.816, "HSE06": -1.815}, {"member": "6 layers", "note": "A film that we count as having left this phase is 0.10 J/m² lower in r²SCAN+rVV10. Any faces with which it leaves its phase are passed over, so its faces needn't be those that it has at other thicknesses.", "r²SCAN+rVV10": -2.055, "r²SCAN": -1.853, "PBEsol": -1.828, "LDA": -2.378, "one-shot HSE06": -1.624, "HSE06": -1.624}, {"member": "8 layers", "note": "A film that we count as having left this phase is 0.22 J/m² lower in r²SCAN+rVV10. Any faces with which it leaves its phase are passed over, so its faces needn't be those that it has at other thicknesses. The bare film that its change counts from is only metastable, 0.70 J/m² over one that has left the phase, in r²SCAN+rVV10.", "r²SCAN+rVV10": -1.947, "r²SCAN": -1.731, "PBEsol": -1.721, "LDA": -2.286, "one-shot HSE06": -1.489, "HSE06": -1.489}], "agreement": {"margin": 0.03, "all methods": {"on_each_member's_sign": {"agree": 4, "disagree": 0}, "on_each_pair's_order": {"agree": 6, "disagree": 0}}, "r²SCAN against r²SCAN+rVV10": {"on_each_member's_sign": {"agree": 4, "disagree": 0}, "on_each_pair's_order": {"agree": 6, "disagree": 0}, "mean_difference": 0.199, "mean_absolute_difference_as_percent_of_the_mean_size": 8.8, "mean_absolute_difference_in_changes_between_members_as_percent_of_their_mean_size": 4.2}, "PBEsol against r²SCAN+rVV10": {"on_each_member's_sign": {"agree": 4, "disagree": 0}, "on_each_pair's_order": {"agree": 6, "disagree": 0}, "mean_difference": 0.244, "mean_absolute_difference_as_percent_of_the_mean_size": 10.8, "mean_absolute_difference_in_changes_between_members_as_percent_of_their_mean_size": 7.3}, "LDA against r²SCAN+rVV10": {"on_each_member's_sign": {"agree": 4, "disagree": 0}, "on_each_pair's_order": {"agree": 6, "disagree": 0}, "mean_difference": -0.296, "mean_absolute_difference_as_percent_of_the_mean_size": 13.1, "mean_absolute_difference_in_changes_between_members_as_percent_of_their_mean_size": 14.1}, "one-shot HSE06 against r²SCAN+rVV10": {"on_each_member's_sign": {"agree": 4, "disagree": 0}, "on_each_pair's_order": {"agree": 6, "disagree": 0}, "mean_difference": 0.429, "mean_absolute_difference_as_percent_of_the_mean_size": 19.0, "mean_absolute_difference_in_changes_between_members_as_percent_of_their_mean_size": 6.9}, "HSE06 against r²SCAN+rVV10": {"on_each_member's_sign": {"agree": 4, "disagree": 0}, "on_each_pair's_order": {"agree": 6, "disagree": 0}, "mean_difference": 0.43, "mean_absolute_difference_as_percent_of_the_mean_size": 19.1, "mean_absolute_difference_in_changes_between_members_as_percent_of_their_mean_size": 6.3}}}, {"quantity": "the mean surface stress, in N/m", "methods_and_checks": ["Single points, in VASP unless another code is named, on r²SCAN+rVV10 structures that the learned potential PET-MAD searched, at 0 K with static nuclei. One-shot HSE06 is HSE06's energy and levels on r²SCAN+rVV10's orbitals, without self-consistency. It hasn't been checked against measurements. A search with twice the effort, from another seed, found a lower form, by over 0.02 J/m², in 3 of 34 films with an ending or moved ions that keep their phase. The largest gain was 0.09 J/m², or 8% of their mean surface energy. The records give the forms so found, but a film with no such start may have missed as much."], "members": [{"member": "2 layers", "r²SCAN+rVV10": -0.76}, {"member": "4 layers", "r²SCAN+rVV10": -0.43}, {"member": "6 layers", "note": "A film that we count as having left this phase is 0.10 J/m² lower in r²SCAN+rVV10. Any faces with which it leaves its phase are passed over, so its faces needn't be those that it has at other thicknesses.", "r²SCAN+rVV10": -0.42}, {"member": "8 layers", "note": "A film that we count as having left this phase is 0.22 J/m² lower in r²SCAN+rVV10. Any faces with which it leaves its phase are passed over, so its faces needn't be those that it has at other thicknesses. The bare film that its change counts from is only metastable, 0.70 J/m² over one that has left the phase, in r²SCAN+rVV10.", "r²SCAN+rVV10": -0.34}]}]}